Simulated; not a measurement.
{"material": "monolayer h-BN on RhTe₂", "family": "monolayer boron nitride on conductors", "design": {"channel": "h-BN", "contact": "RhTe2", "face": null}, "system": "monolayer h-BN on RhTe₂", "channel": "h-BN", "contact": "RhTe₂", "contact_structure": "1T", "contact_face": "(0001)", "method": "One unstrained sheet on a slab of the contact, relaxed in r²SCAN+rVV10 by our DFT code, with 0.1 eV of Gaussian smearing, from a structure that the learned potential PET-MAD had chosen and relaxed. The free sheet's HSE06 band edges, with spin–orbit shifts from r²SCAN in VASP, are placed by the electrostatic potential at the sheet's innermost atoms. The values are the cells' weighted mean.", "check_against_measurements": {"summary": "Against published spectra on nine clean conductors (graphite, and faces of Cu, Ni, Pt, Ir, Rh and Ru, such as those of Fernandez et al.), the hole barriers were all too low, by 0.49 eV on average. The change from one contact to another was 0.40 eV off (root mean square), against 0.93 for predicting no change, or 0.39 against 0.52 without Ni. Rh counts at the upper of its two bands, and Ru at an upper band that was read by eye from a figure of Brugger et al. (2008). With the value that they state, the change is 1.14 eV off, against 1.44. A tenth measured contact gave no result. The other properties, the metallic compounds and the layered conductors but graphite weren't compared. These figures are from single relaxations, with no second start close to the contact.", "properties": {"hole barrier": {"bar": "missed, with an error in a change of 1.14 eV if Ru counts at its source's own value, against a bar of 0.40 and 1.44 for predicting no change, though the least resolved change rests on the 0.40 eV that its upper band gives", "least_change_taken_as_resolved": "0.4 eV"}}}, "known_limit": "A grown sheet's large moiré, with its tightly and loosely bound regions, isn't represented. Free h-BN's calculated conduction edge lies at Γ and near the vacuum level, so it is probably a diffuse state outside the sheet, which a contact would move. It was shifted rigidly all the same. The barrier to the sheet's own band at K is about 0.5 eV higher.", "limits": "This is an ideal, clean and static contact to an undoped sheet, unlike a metal that is evaporated straight onto one. The free sheet's edges are moved rigidly, which leaves out the contact's screening of the gap and the mixing of their states. Barriers read from transistors can be far lower. Only pure Fe, Co and Ni have spin, and no charge density wave is looked for, though a contact's free top layer can relax into one. The sheet can shift one thin slab's work function by up to about 0.3 eV.", "definitions": "The electron barrier is the sheet's conduction edge less the Fermi level, and the hole barrier the Fermi level less its valence edge. The spacing is between the two facing planes of atoms. The work of separation parts the two without letting either relax.", "free_sheet": {"structure": "honeycomb", "lattice_A": [2.499, 2.499], "ionisation_energy_eV": 6.576, "electron_affinity_eV": 0.955}, "values": {"electron_barrier_eV": 3.919, "hole_barrier_eV": 1.702, "work_function_of_slab_underside_eV": 5.176, "vacuum_level_change_on_adding_sheet_eV": -0.247, "rigid_work_of_separation_J_per_m2": 0.258, "spacing_between_outer_planes_A": 3.613}, "cells": [{"contact_thickness": "2 layers", "contact_strains": [0.0329, -0.0341], "area_A2": 146.07, "weight": 1, "values": {"electron_barrier_eV": 3.919, "hole_barrier_eV": 1.702, "work_function_of_slab_underside_eV": 5.176, "vacuum_level_change_on_adding_sheet_eV": -0.247, "rigid_work_of_separation_J_per_m2": 0.258, "spacing_between_outer_planes_A": 3.613}, "largest_force_eV_per_A": 0.007, "structure_from_learned_potential": {"cell_A": [[-1.25, 6.494, 0.0], [-21.245, -6.494, 0.0], [0.0, 0.0, 25.778]], "symbols": ["B", "N", "B", "N", "B", "N", "B", "N", "B", "N", "B", "N", "B", "N", "B", "N", "B", "N", "B", "N", "B", "N", "B", "N", "B", "N", "B", "N", "B", "N", "B", "N", "B", "N", "B", "N", "B", "N", "B", "N", "B", "N", "B", "N", "B", "N", "B", "N", "B", "N", "B", "N", "B", "N", "Te", "Te", "Te", "Te", "Te", "Te", "Te", "Te", "Te", "Te", "Te", "Rh", "Rh", "Rh", "Rh", "Rh", "Rh", "Rh", "Rh", "Rh", "Rh", "Rh", "Te", "Te", "Te", "Te", "Te", "Te", "Te", "Te", "Te", "Te", "Te", "Te", "Te", "Te", "Te", "Te", "Te", "Te", "Te", "Te", "Te", "Te", "Rh", "Rh", "Rh", "Rh", "Rh", "Rh", "Rh", "Rh", "Rh", "Rh", "Rh", "Te", "Te", "Te", "Te", "Te", "Te", "Te", "Te", "Te", "Te", "Te"], "positions_A": [[-40.539, -6.885, 18.744], [-40.54, -5.441, 18.76], [-41.788, -4.718, 18.758], [-41.788, -3.275, 18.772], [-38.039, -6.883, 18.74], [-38.04, -5.44, 18.743], [-39.29, -4.718, 18.748], [-39.289, -3.276, 18.756], [-40.537, -2.555, 18.751], [-40.538, -1.112, 18.74], [-35.54, -6.884, 18.757], [-35.54, -5.44, 18.778], [-36.79, -4.718, 18.752], [-36.789, -3.276, 18.749], [-38.039, -2.554, 18.747], [-38.039, -1.11, 18.756], [-34.289, -4.719, 18.756], [-34.289, -3.276, 18.75], [-35.54, -2.556, 18.743], [-35.54, -1.111, 18.748], [-31.79, -4.719, 18.747], [-31.791, -3.276, 18.753], [-33.039, -2.554, 18.744], [-33.04, -1.11, 18.745], [-34.291, -0.389, 18.742], [-34.29, 1.053, 18.753], [-29.29, -4.72, 18.743], [-29.291, -3.276, 18.737], [-30.541, -2.556, 18.75], [-30.541, -1.112, 18.775], [-31.79, -0.389, 18.754], [-31.79, 1.053, 18.755], [-28.042, -2.554, 18.739], [-28.042, -1.111, 18.749], [-29.291, -0.39, 18.756], [-29.29, 1.053, 18.756], [-25.542, -2.553, 18.757], [-25.541, -1.111, 18.764], [-26.792, -0.39, 18.75], [-26.792, 1.053, 18.751], [-28.04, 1.775, 18.749], [-28.041, 3.219, 18.752], [-23.044, -2.554, 18.752], [-23.042, -1.111, 18.758], [-24.291, -0.391, 18.746], [-24.292, 1.053, 18.736], [-25.543, 1.773, 18.745], [-25.543, 3.217, 18.766], [-20.544, -2.554, 18.751], [-20.543, -1.112, 18.75], [-21.792, -0.39, 18.749], [-21.793, 1.055, 18.755], [-23.042, 1.776, 18.739], [-23.044, 3.218, 18.745], [-2.415, 2.827, 15.277], [0.182, -0.118, 15.271], [-6.411, 2.247, 15.274], [-3.786, -0.715, 15.276], [-10.376, 1.646, 15.274], [-7.764, -1.301, 15.274], [-14.352, 1.059, 15.271], [-11.743, -1.893, 15.27], [-18.324, 0.467, 15.275], [-15.718, -2.486, 15.271], [-19.693, -3.072, 15.271], [-4.261, 1.497, 13.885], [-2.897, 5.034, 13.877], [-8.238, 0.907, 13.873], [-6.874, 4.453, 13.87], [-12.211, 0.316, 13.871], [-9.599, -2.64, 13.877], [-16.186, -0.279, 13.872], [-13.578, -3.227, 13.871], [-20.166, -0.861, 13.878], [-17.552, -3.819, 13.874], [-21.527, -4.407, 13.867], [-2.111, 0.748, 12.514], [-21.988, -2.198, 12.509], [-6.082, 0.166, 12.51], [-4.721, 3.7, 12.51], [-10.058, -0.433, 12.508], [-8.697, 3.113, 12.508], [-14.035, -1.021, 12.505], [-12.672, 2.522, 12.507], [-18.014, -1.612, 12.511], [-15.401, -4.565, 12.508], [-19.374, -5.153, 12.504], [-2.613, 2.952, 9.794], [0.0, 0.0, 9.794], [-6.589, 2.361, 9.794], [-3.976, -0.59, 9.794], [-10.566, 1.771, 9.794], [-7.953, -1.181, 9.794], [-14.542, 1.181, 9.794], [-11.929, -1.771, 9.794], [-18.518, 0.59, 9.794], [-15.905, -2.361, 9.794], [-19.882, -2.952, 9.794], [-4.393, 1.574, 8.418], [-3.03, 5.116, 8.418], [-8.369, 0.984, 8.418], [-7.006, 4.526, 8.418], [-12.346, 0.394, 8.418], [-9.733, -2.558, 8.418], [-16.322, -0.197, 8.418], [-13.709, -3.148, 8.418], [-20.298, -0.787, 8.418], [-17.685, -3.739, 8.418], [-21.662, -4.329, 8.418], [-2.196, 0.787, 7.0], [-22.078, -2.165, 7.0], [-6.173, 0.197, 7.0], [-4.81, 3.739, 7.0], [-10.149, -0.394, 7.0], [-8.786, 3.148, 7.0], [-14.126, -0.984, 7.0], [-12.762, 2.558, 7.0], [-18.102, -1.574, 7.0], [-15.489, -4.526, 7.0], [-19.465, -5.116, 7.0]]}, "structure_after_dft": {"cell_A": [[-1.25, 6.494, 0.0], [-21.245, -6.494, 0.0], [0.0, 0.0, 25.778]], "symbols": ["B", "N", "B", "N", "B", "N", "B", "N", "B", "N", "B", "N", "B", "N", "B", "N", "B", "N", "B", "N", "B", "N", "B", "N", "B", "N", "B", "N", "B", "N", "B", "N", "B", "N", "B", "N", "B", "N", "B", "N", "B", "N", "B", "N", "B", "N", "B", "N", "B", "N", "B", "N", "B", "N", "Te", "Te", "Te", "Te", "Te", "Te", "Te", "Te", "Te", "Te", "Te", "Rh", "Rh", "Rh", "Rh", "Rh", "Rh", "Rh", "Rh", "Rh", "Rh", "Rh", "Te", "Te", "Te", "Te", "Te", "Te", "Te", "Te", "Te", "Te", "Te", "Te", "Te", "Te", "Te", "Te", "Te", "Te", "Te", "Te", "Te", "Te", "Rh", "Rh", "Rh", "Rh", "Rh", "Rh", "Rh", "Rh", "Rh", "Rh", "Rh", "Te", "Te", "Te", "Te", "Te", "Te", "Te", "Te", "Te", "Te", "Te"], "positions_A": [[-40.535, -6.883, 18.782], [-40.535, -5.44, 18.796], [-41.785, -4.718, 18.805], [-41.784, -3.276, 18.823], [-38.035, -6.883, 18.781], [-38.035, -5.44, 18.783], [-39.285, -4.719, 18.788], [-39.285, -3.276, 18.793], [-40.535, -2.555, 18.798], [-40.535, -1.112, 18.781], [-35.536, -6.883, 18.798], [-35.536, -5.44, 18.826], [-36.785, -4.719, 18.798], [-36.785, -3.276, 18.786], [-38.036, -2.554, 18.782], [-38.035, -1.111, 18.788], [-34.287, -4.719, 18.8], [-34.286, -3.276, 18.787], [-35.536, -2.554, 18.781], [-35.536, -1.111, 18.782], [-31.787, -4.718, 18.782], [-31.787, -3.275, 18.783], [-33.037, -2.554, 18.781], [-33.036, -1.11, 18.786], [-34.286, -0.389, 18.782], [-34.287, 1.054, 18.787], [-29.288, -4.719, 18.788], [-29.288, -3.275, 18.778], [-30.538, -2.553, 18.792], [-30.538, -1.111, 18.823], [-31.787, -0.389, 18.803], [-31.786, 1.054, 18.798], [-28.038, -2.554, 18.783], [-28.038, -1.111, 18.787], [-29.288, -0.389, 18.801], [-29.288, 1.053, 18.797], [-25.538, -2.554, 18.809], [-25.538, -1.111, 18.815], [-26.788, -0.389, 18.79], [-26.788, 1.054, 18.784], [-28.038, 1.775, 18.787], [-28.038, 3.219, 18.794], [-23.039, -2.554, 18.798], [-23.039, -1.112, 18.8], [-24.289, -0.39, 18.797], [-24.289, 1.053, 18.78], [-25.539, 1.776, 18.789], [-25.539, 3.218, 18.815], [-20.539, -2.554, 18.794], [-20.539, -1.111, 18.782], [-21.789, -0.39, 18.785], [-21.789, 1.054, 18.793], [-23.039, 1.775, 18.782], [-23.039, 3.218, 18.785], [-2.39, 2.798, 15.181], [0.22, -0.15, 15.183], [-6.37, 2.211, 15.183], [-3.761, -0.742, 15.179], [-10.347, 1.619, 15.18], [-7.731, -1.335, 15.174], [-14.323, 1.029, 15.173], [-11.71, -1.922, 15.181], [-18.296, 0.439, 15.182], [-15.686, -2.513, 15.18], [-19.666, -3.101, 15.174], [-4.226, 1.468, 13.786], [-2.861, 5.008, 13.789], [-8.2, 0.877, 13.786], [-6.838, 4.414, 13.781], [-12.176, 0.284, 13.782], [-9.567, -2.668, 13.784], [-16.157, -0.308, 13.784], [-13.542, -3.254, 13.784], [-20.131, -0.889, 13.784], [-17.518, -3.848, 13.786], [-21.496, -4.441, 13.782], [-2.077, 0.721, 12.419], [-21.956, -2.227, 12.422], [-6.049, 0.133, 12.42], [-4.684, 3.675, 12.418], [-10.025, -0.458, 12.419], [-8.665, 3.084, 12.417], [-14.004, -1.047, 12.416], [-12.641, 2.494, 12.417], [-17.981, -1.638, 12.418], [-15.367, -4.59, 12.42], [-19.344, -5.177, 12.415], [-2.613, 2.952, 9.808], [0.0, 0.0, 9.808], [-6.589, 2.361, 9.808], [-3.976, -0.59, 9.808], [-10.566, 1.771, 9.808], [-7.953, -1.181, 9.808], [-14.542, 1.181, 9.808], [-11.929, -1.771, 9.808], [-18.518, 0.59, 9.808], [-15.905, -2.361, 9.808], [-19.882, -2.952, 9.808], [-4.393, 1.574, 8.434], [-3.03, 5.116, 8.434], [-8.369, 0.984, 8.434], [-7.006, 4.526, 8.434], [-12.346, 0.394, 8.434], [-9.733, -2.558, 8.434], [-16.322, -0.197, 8.434], [-13.709, -3.148, 8.434], [-20.298, -0.787, 8.434], [-17.685, -3.739, 8.434], [-21.662, -4.329, 8.434], [-2.196, 0.787, 7.029], [-22.078, -2.165, 7.029], [-6.173, 0.197, 7.029], [-4.81, 3.739, 7.029], [-10.149, -0.394, 7.029], [-8.786, 3.148, 7.029], [-14.126, -0.984, 7.029], [-12.762, 2.558, 7.029], [-18.102, -1.574, 7.029], [-15.489, -4.526, 7.029], [-19.465, -5.116, 7.029]]}}], "run_times": ["starting structure from the learned potential PET-MAD (120 atoms): 49 s on 16 vCPUs (AMD EPYC).", "r²SCAN+rVV10 relaxation in our DFT code (120 atoms): 606 s on 60 vCPUs (AMD EPYC).", "r²SCAN+rVV10 single point in our DFT code (120 atoms): 187 s on 60 vCPUs (AMD EPYC).", "r²SCAN+rVV10 single points on the whole and its two parts in our DFT code (120 atoms): 232 s on 60 vCPUs (AMD EPYC)."]}